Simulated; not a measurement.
{"formula": "MgTe", "space_group": "F-43m", "property": "refractive index and optical absorption", "method": {"name": "r²SCAN+rVV10 by independent particles, moved to HSE06's gap, without excitons, local fields, phonons or spin–orbit coupling", "program": "dft", "known_error": "In our tests on 54 crystals with direct gaps over 1.2 eV, it missed the refractive index measured below the gap by 3% on average, while Abbe numbers were about a quarter too high, and absorption near the edge was often only half the measured."}, "notes": ["The onsets share the error of HSE06's gap. In our tests on 150 semiconductors to which it gave 1 to 4 eV, HSE06 missed the measured gap by 0.3 eV on average, and was up to about 1 eV too narrow in ionic ones.", "The remaining notes are on the crystal's structure and ground state.", "The gap in r²SCAN+rVV10 is typically 20 to 30% too narrow, by our tests.", "With spin–orbit coupling a gap in r²SCAN+rVV10 is usually too narrow, so it needn't be nearer the real one than the gap without."], "caution": "Some of these results are doubtful; see the notes after them.", "structure": {"cell": {"a": 6.441}, "sites": [["Mg", "4a", 0, 0, 0], ["Te", "4c", 0.25, 0.25, 0.25]], "relaxed_in": "r²SCAN+rVV10", "starting_structure": "a calculated one from the Open Quantum Materials Database"}, "values": {"refractive_index_at_long_wavelengths": 2.27, "electronic_permittivity": 5.16, "refractive_index_at_589_nm": 2.41, "abbe_number": 13, "onset_of_direct_absorption_at_1_per_μm_eV": 3.36, "onset_above_band_gap_eV": 0.03, "onset_of_direct_absorption_at_10_per_μm_eV": 4.36, "direct_absorption_at_589_nm_per_μm": 0, "efficiency_of_an_ideal_solar_cell_0.5_μm_thick_by_direct_absorption_percent": 1.9}, "ground_state": {"method": "r²SCAN+rVV10", "program": "dft", "energy_above_hull_meV_per_atom": 0, "magnetic_order": "none"}, "notes_on_the_results": {"notes": ["Every transition is moved up by 0.23 eV, which makes the least direct gap 3.33 eV, as in HSE06. That is also its band gap.", "The transition across r²SCAN+rVV10's least direct gap, at Γ, is allowed: its Kane energy 2|p|²/m is 13 eV, as a mean over polarisations. That is summed over the 3 transitions within about 0.03 eV of the lowest.", "Up to 10 eV, the mean ε₂, smoothed, has peaks of 18 at 5.4 eV and 9.9 at 6.8 eV.", "Spin–orbit coupling, which is left out, narrows the least direct gap by 0.28 eV, and may move the onsets by as much."]}, "run_times": {"this_property": ["HSE06 single point (2 atoms, 4×4×4 k-mesh): 3 s on 16 vCPUs (AMD EPYC).", "r²SCAN+rVV10 single point with independent-particle optics, 2 runs (2 atoms, 6×6×6 k-mesh): 7 s (1 k-point for the optics, 6 empty bands) and 11 s (13 empty bands) on 4 vCPUs (Intel Xeon).", "Together these used 2.0 vCPU-minutes."]}}